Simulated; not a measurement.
{"formula": "CuGa3As2Se2", "space_group": "P-4m2", "property": "point defect", "of": {"defect": "interstitial H"}, "method": {"name": "r²SCAN supercell at one k-point, searched from several starting structures in PBEsol, corrected for its size, and set against HSE06's band edges", "program": "VASP 6.6.1, with our DFT code for the band edges and the permittivity, and pydefect 0.10.1 for the correction", "known_error": "Hydrogen's levels were 0.07 eV from measured ones on average in eight semiconductors; formation energies were 0.5 eV off for Schottky and Frenkel pairs, nearly all in halides, and a like calculation of neutral oxygen vacancies was 0.8 eV off."}, "notes": ["H₂ is taken as no richer than at 1000 K and 1 bar, and all else is at 0 K.", "Only its likeliest places were calculated, so a lower one may have been missed. Only the nearest neighbours are listed, so longer bonds may be left out.", "The remaining notes are on the crystal's structure and ground state.", "r²SCAN puts Cu's and Ag's filled d levels too high, so such a compound's gap is typically 0.6 to 1.1 eV too narrow, and can close."], "caution": "Some of these results are doubtful; see the notes after them.", "values": {"host_band_gap_eV": 0.97, "stable_charges": [1, -1], "transition_levels": [{"charges": "+1/-1", "above_valence_band_eV": 0.83, "below_conduction_band_eV": 0.14}], "formation_energy_with_fermi_level_at_valence_band_top_eV": {"+1": 1.24, "-1": 2.9}, "formation_energy_with_fermi_level_in_mid_gap_eV": 1.73, "growth_for_these_energies": {"favours_the_defect": "most", "chemical_potentials_from_elements_at_0_K_eV": {"H": -0.71}, "in_equilibrium_with": ["H₂ gas at 1000 K and 1 bar"]}}, "structure": {"cell": {"a": 3.976, "c": 11.282}, "sites": [["Cu", "1a", 0, 0, 0], ["Ga", "1d", 0, 0, 0.5], ["Ga", "2f", 0.5, 0.5, 0.2484], ["As", "2g", 0, 0.5, 0.3737], ["Se", "2g", 0, 0.5, 0.8801]], "relaxed_in": "r²SCAN", "starting_structure": "a calculated one, made by putting other elements into a structure from the Materials Project or the Crystallography Open Database and relaxing it with the learned potential PET-OMat"}, "ground_state": {"method": "r²SCAN", "program": "our DFT code", "energy_above_hull_meV_per_atom": 9, "magnetic_order": "none"}, "notes_on_the_results": {"notes": ["Charges from +1 to −1 were calculated, in a supercell of 64 atoms whose images lie 11.2 Å apart. There, at one mean-value k-point, away from Γ, VASP relaxed twelve defect structures with PBEsol, and then, with r²SCAN, the best at each charge that the defect held. A relaxation stops, often at its first step in the second functional, once it is predicted to gain under 4 meV more in the first or 8 meV in the second, and that gain is counted. One that runs out of steps may have up to 50 meV left. The size correction (after Kumagai and Oba) uses a static permittivity of 11.5 to 12.3 by axis, from our DFT code's perturbation theory with r²SCAN. That functional gives this crystal a direct gap of only 0.30 eV, so the permittivity is a rough one, from a coarse k-mesh that avoids the points of high symmetry.", "Aligned by the mean electrostatic potential, HSE06's valence-band top lies 0.48 eV below r²SCAN's, and its conduction-band bottom 0.21 eV above r²SCAN's, whose gap is 0.29 eV with the supercell's settings. Unless it is said below, a deep level stays put while those edges move, so its depth changes by that edge's shift.", "The level (+1/−1) takes more than one electron at once (negative U), and there the charge 0 lies 0.14 eV higher by a hydrogen-like estimate.", "At a charge of +1, it has 1 Se at 1.55 Å and 1 Cu at 1.77 Å. At a charge of −1, it has 1 Ga at 1.64 Å and 1 Cu at 2.00 Å."]}, "run_times": {"this_property": ["Our DFT code, r²SCAN single point (8 atoms, 50 k-points): 9 s on 4 vCPUs (AMD EPYC).", "Our DFT code, HSE06 single point with band energies, 2 runs (8 atoms, 147 k-points): 71 s (bands at 2 k-points) and 2.4 min (bands at 5 k-points) on 16 vCPUs (AMD EPYC).", "Our DFT code, HSE06 single point (8 atoms, 147 k-points): 47 s on 16 vCPUs (AMD EPYC).", "Our DFT code, r²SCAN single point with band energies (8 atoms, 150 k-points, bands at 4 k-points): 14 s on 4 vCPUs (AMD EPYC).", "Our DFT code, r²SCAN DFPT permittivity and Born charges with their ground state (8 atoms, 50 k-points): 4.5 min on 4 vCPUs (AMD EPYC).", "Our DFT code, r²SCAN DFPT Γ-point phonons with their ground state (8 atoms, 50 k-points): 24 min on 4 vCPUs (AMD EPYC).", "pydefect, finite-size charge corrections, 12 runs: 2 s each on 4 vCPUs (AMD EPYC), summing to 24 s.", "Its runs, timed or not, include those on the perfect crystal, and any on an element, but not those behind its hull of competing phases."]}}